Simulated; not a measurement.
{"reaction": "Ta(CF3)Cl4 → TaCl4 + CF3", "what": "Loss of CF3 from tetrachloro(trifluoromethyl)tantalum as a radical, in the gas", "ligands": {"CF3": "trifluoromethyl"}, "about": "Each species is calculated as one uncharged molecule in vacuum, in its lowest form found, whatever its form in a real solid, liquid or vapour. Molecules are chosen to fill series, and some have never been made.", "series": ["Loss of X from TaCl4X as a radical, in the gas"], "method": {"program": "The DFT code, in Gaussian basis sets, with all electrons and scalar relativity (X2C).", "structures": "Shapes, conformers and spins were searched with the learned potential OrbMol-v2. The lowest few of each spin were then relaxed in PBE0-D3(BJ), which also gave the harmonic vibrations. That used x2c-TZVPPall on C and H, and the energies' basis on other atoms.", "energies": "Single points on those structures, each with a search for lower electronic states, in x2c-TZVPPall (quadruple zeta from K on) with added diffuse functions, and with no counterpoise correction. Open shells are unrestricted, and so is a singlet where that lowers it. Each species has the spin that is lowest in ωB97M-V, which is the main method. ωB97M(2) is a double hybrid. Its second-order term can fail badly for a partly filled d shell, above all in the first row.", "CCSD(T)": "On restricted Hartree–Fock orbitals, in x2c-TZVPPall, plus MP2's change on going to x2c-QZVPPall with added diffuse functions. Hf to Hg instead have cc-pwCVTZ-PP and cc-pwCVQZ-PP, with core potentials. The valence is correlated, with any shells just under it, and the rest is frozen. It isn't extrapolated to a complete basis.", "thermal_terms": "An ideal gas at 1 bar, of rigid rotors with PBE0-D3(BJ)'s unscaled harmonic vibrations. The entropy of modes under about 100 cm⁻¹ is damped by Grimme's formula. Only one conformer counts, so entropies and free energies of floppy molecules are rough. All the methods share these terms, and the spin–orbit shift.", "charges_and_bond_orders": "Intrinsic charges and spin populations come from the DFT code's own form of intrinsic atomic orbitals, and bond orders are Wiberg–Mayer indices in similar orbitals.", "spin_orbit_coupling": "Its shift is that of self-consistent two-component PBE0, in a triple-zeta basis with spin–orbit core potentials on heavy atoms. A light degenerate radical has its first-order lowering instead, and a free F, Cl or Br atom has its hydride's shift plus that lowering (an atom's from the DFT code's built-in PBE atom)."}, "check_against_measurements": "On 30 measured transition metals' bond enthalpies (nearly all to F, Cl or methyl, and none of them to Zr or Hf), ωB97M-V is off by a mean of 18 kJ/mol (4.8%), and passes the marks that were set beforehand. Its changes between like molecules are 23% off, and 47 of the 49 clear ones have the right sign. The other methods' mean errors are PBE0-D3(BJ) 3.7%, r²SCAN-D4 6.2%, ωB97M(2) 5.3%, CCSD(T) 3.8% on 25. CCSD(T)'s leaves out 1 case with a free Cu atom or opposed spins, withheld by a rule made after this check showed that such values can be far off.", "check_of_the_search": "Of 139 random reactions that were searched again, with 2.5 times the effort and other random starts, 0 of 263 species and 2 of 32 saddles came out over 4 kJ/mol lower. The largest fall in a barrier was 41 kJ/mol (13%). The reaction enthalpies moved by a mean of 0.1 kJ/mol (0.04%). That leaves out 1 whose repeat hadn't ended.", "products_less_reactants": {"enthalpy_at_298_K_kJ_per_mol": {"ωB97M-V": 198.0, "PBE0-D3(BJ)": 187.8, "r²SCAN-D4": 196.7, "ωB97M(2)": 208.0, "CCSD(T)": 203.2}, "agreement": "The 5 values agree on its sign. They span 20 kJ/mol, or 10% of ωB97M-V's.", "its_parts_kJ_per_mol": {"ωB97M-V electronic energy": 204.9, "spin–orbit shift": -2.4, "PBE0-D3(BJ) zero-point energy": -4.7, "heating to 298 K": 0.3}, "PBE0-D3(BJ)_entropy_at_298_K_J_per_mol_K": 186, "ωB97M-V_Gibbs_energy_at_1_bar_kJ_per_mol": {"298 K": 143, "500 K": 105, "700 K": 68}, "D3(BJ)_dispersion's_part_of_PBE0's_value_kJ_per_mol": 12.4}, "the_broken_bond_in_PBE0-D3(BJ)": {"ligand": "CF3", "distances_Å": {"Ta–C": 2.257}, "bond_order": 0.71, "relaxed_force_constant_N_per_m": 167, "ligand's_intrinsic_charge_e": -0.32, "ligand's_Bader_charge_e": -0.5, "electronic_energy_to_part_the_unrelaxed_fragments_kJ_per_mol": 266, "their_relaxation_afterwards_kJ_per_mol": {"the rest": -48, "the ligand": -23}}, "ceilings_on_the_rate": {"method": "A rough ceiling, as no path was searched: the equilibrium constant, times the rate at which the two products would rejoin if every collision of hard spheres 5 Å across did so, and at most kT/h. A barrier to rejoining, a change of spin or the need to line up makes the real rate lower, perhaps by powers of ten. It's the forward rate alone, in the high-pressure limit, so a small molecule at a reactor's pressure can be far slower, and a surface far faster. The rates aren't checked against measurements, and an error of 10 kJ/mol changes one 8-fold at 300 °C. The methods share their entropies, whose error can be tenfold too, and isn't in the spread.", "200 °C": {"log10_of_the_rate_per_s": {"ωB97M-V": -2.4, "PBE0-D3(BJ)": -1.3, "r²SCAN-D4": -2.2, "ωB97M(2)": -3.5, "CCSD(T)": -3.0}, "spread_across_methods_in_powers_of_ten": 2.2, "in_ωB97M-V": {"set_by": "the products' parting", "ΔH_kJ_per_mol": 195, "log10_of_the_prefactor_of_exp(−ΔH/RT)_per_s": 19.2}}, "300 °C": {"log10_of_the_rate_per_s": {"ωB97M-V": 1.4, "PBE0-D3(BJ)": 2.3, "r²SCAN-D4": 1.5, "ωB97M(2)": 0.5, "CCSD(T)": 0.9}, "spread_across_methods_in_powers_of_ten": 1.8, "in_ωB97M-V": {"set_by": "the products' parting", "ΔH_kJ_per_mol": 194, "log10_of_the_prefactor_of_exp(−ΔH/RT)_per_s": 19.0}}, "400 °C": {"log10_of_the_rate_per_s": {"ωB97M-V": 4.0, "PBE0-D3(BJ)": 4.8, "r²SCAN-D4": 4.1, "ωB97M(2)": 3.2, "CCSD(T)": 3.6}, "spread_across_methods_in_powers_of_ten": 1.6, "in_ωB97M-V": {"set_by": "the products' parting", "ΔH_kJ_per_mol": 192, "log10_of_the_prefactor_of_exp(−ΔH/RT)_per_s": 18.9}}}, "species": [{"species": "Ta(CF3)Cl4", "name": "tetrachloro(trifluoromethyl)tantalum", "formula": "CCl4F3Ta", "spin": "singlet", "starts_relaxed": {"by the learned potential": 16, "by DFT, until clearly higher": 3}, "in_PBE0-D3(BJ)": {"bonds_to_the_centre": [{"ligand": "CF3", "count": 1, "distances_Å": {"Ta–C": 2.257}, "bond_order": 0.71, "relaxed_force_constant_N_per_m": 167, "ligand's_intrinsic_charge_e": -0.32}, {"ligand": "Cl", "count": 1, "distances_Å": {"Ta–Cl": 2.248}, "bond_order": 1.12, "relaxed_force_constant_N_per_m": 279, "ligand's_intrinsic_charge_e": -0.21}, {"ligand": "Cl", "count": 2, "distances_Å": {"Ta–Cl": 2.284}, "bond_order": 1.02, "relaxed_force_constant_N_per_m": 257, "ligand's_intrinsic_charge_e": -0.25}, {"ligand": "Cl", "count": 1, "distances_Å": {"Ta–Cl": 2.259}, "bond_order": 1.08, "relaxed_force_constant_N_per_m": 265, "ligand's_intrinsic_charge_e": -0.23}], "angles_degrees": {"C–Ta–Cl": [82, 121, 123], "Cl–Ta–Cl": [94, 95, 117, 163]}, "centre's_charge_e": {"intrinsic": 1.27, "Bader": 2.52}, "dipole_moment_D": 2.05, "highest_filled_level_eV": -8.98, "orbital_gap_eV": 5.34, "zero_point_energy_kJ_per_mol": 49.6, "entropy_at_298_K_J_per_mol_K": 461, "strongest_harmonic_infrared_bands_[cm⁻¹,km/mol]": [[392, 150], [419, 112], [1044, 182], [1153, 162], [1177, 330]], "atoms_Å": "Ta 0.000 0.000 0.000; F 1.291 -0.341 2.831; C 0.392 -0.913 2.026; F -0.843 -0.679 2.569; F 0.617 -2.226 2.111; Cl 1.550 0.069 -1.627; Cl -0.681 -2.131 -0.463; Cl 0.753 1.875 1.067; Cl -2.013 0.904 -0.482"}}, {"species": "TaCl4", "name": "tantalum tetrachloride", "formula": "Cl4Ta", "spin": "doublet", "⟨S²⟩_in_ωB97M-V": 0.752, "starts_relaxed": {"by the learned potential": 16, "by DFT, until clearly higher": 5}, "in_PBE0-D3(BJ)": {"bonds_to_the_centre": [{"ligand": "Cl", "count": 4, "distances_Å": {"Ta–Cl": 2.266}, "bond_order": 1.06, "relaxed_force_constant_N_per_m": 278, "ligand's_intrinsic_charge_e": -0.29}], "angles_degrees": {"Cl–Ta–Cl": [103, 124]}, "centre's_charge_e": {"intrinsic": 1.15, "Bader": 2.23}, "centre's_intrinsic_spin_population": 0.91, "dipole_moment_D": 0.0, "highest_filled_level_eV": -5.84, "orbital_gap_eV": 2.72, "zero_point_energy_kJ_per_mol": 12.6, "entropy_at_298_K_J_per_mol_K": 382, "strongest_harmonic_infrared_bands_[cm⁻¹,km/mol]": [[107, 7], [392, 58], [406, 204]], "atoms_Å": "Ta 0.000 0.000 0.000; Cl 0.661 -1.938 -0.971; Cl 1.082 1.975 -0.246; Cl 0.254 -0.437 2.209; Cl -1.998 0.399 -0.992"}}, {"species": "CF3", "name": "trifluoromethyl radical", "formula": "CF3", "smiles": "F[C](F)F", "spin": "doublet", "⟨S²⟩_in_ωB97M-V": 0.752}], "run_times": ["search over shapes, conformers and spins, with the learned potential OrbMol-v2, 3 runs (4 to 9 atoms): 13 to 55 s each on 4 vCPUs (AMD EPYC).", "PBE0-D3(BJ) relaxations and vibrations, in the DFT code (9 atoms): 795 s on 8 vCPUs (AMD EPYC).", "single points in four functionals, with PBE0's charges and bond orders, in the DFT code (9 atoms): 137 s on 8 vCPUs (AMD EPYC).", "PBE0-D3(BJ) relaxations and vibrations, in the DFT code, 2 runs (4 to 5 atoms): 25 to 1,761 s each on 4 vCPUs (AMD EPYC).", "single points in four functionals, with PBE0's charges and bond orders, in the DFT code, 2 runs (4 to 5 atoms): 10 to 140 s each on 4 vCPUs (AMD EPYC).", "PBE0 single points without and with spin–orbit coupling, in the DFT code, 3 runs (4 to 9 atoms): 5 to 47 s each on 4 vCPUs (AMD EPYC).", "CCSD(T) in a triple-zeta basis, and MP2 in a quadruple-zeta one, in the DFT code, 2 runs (5 to 9 atoms): 214 to 466 s each on 16 vCPUs (AMD EPYC).", "CCSD(T) in a triple-zeta basis, and MP2 in a quadruple-zeta one, in the DFT code (4 atoms): 17 s on 4 vCPUs (AMD EPYC).", "PBE0-D3(BJ) single points of the two unrelaxed fragments, in the DFT code (5 atoms): 21 s on 4 vCPUs (AMD EPYC)."]}